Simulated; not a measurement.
{"material": "amorphous Be₀.₈Al₀.₂O₁.₁ on 4H-SiC", "family": "amorphous insulators on GaN and silicon carbide", "design": {"channel": "4H-SiC", "host": "Be", "guest": "Al", "share": 0.2, "nitrogen": 0}, "what": "one cell of amorphous Be₀.₈Al₀.₂O₁.₁", "formula": "Al14Be56O77", "method": "Quenched from the melt with the learned potential PET-MAD, which also gave the vibrations, and relaxed with its cell in r²SCAN (our DFT code). The gap with vibrations is from one snapshot, so its difference from the gap at rest is noisy. A gap is at Γ. It passes over one filled level for every 20 anions, and up to as many empty ones that are spread over fewer than ten atoms. The optical permittivity is from r²SCAN in VASP.", "check_against_measurements": {"summary": "Barriers for holes were compared with 18 photoemission values from three groups, mostly of simple oxides on GaN. A change of insulator within one group's values was 0.63 eV off, against 1.03 eV for predicting no change, but among the metal oxides alone it was hardly better than predicting no change. Barriers for electrons failed the same check (1.6 eV off, no better than no change), and oxynitrides, the interface's own dipole and the other properties are unchecked.", "properties": {"barrier for holes": {"bar": "missed, with an error in a change of 0.63 eV, where 0.5 was allowed and predicting no change gives 1.03", "least_change_taken_as_resolved": "0.65 eV"}}, "failed": {"barrier for electrons": "an error in a change of 1.63 eV, against a bar of 0.50 and 1.60 for predicting no change"}}, "known_limit": "Against 12 measured cases on GaN and SiC, ten of this method's conduction edges were within about 0.8 eV, as often high as low. MgO's was about 3 eV too low, and that of an oxide of Al and Ti 1.5 eV too high. So a change in the barrier for electrons between insulators was no better than predicting none.", "caveats": ["By our own rule, a cell is partly crystallised if its cations' strongest Bragg peak is over half a perfect crystal's. Glassy ones have 0.15 to 0.4 of it, and some lie between.", "The hybrid's gaps of these glasses can miss those of real films by about 2 eV either way. Silica's is 9.9 eV against a measured 8.9 (Afanas'ev and Stesmans, 2000), and MgO's barriers on GaN are 2.3 eV for holes and 0.1 for electrons, against a measured 1.2 and 2.8 (Supardan and colleagues, 2019)."], "quench_ps": 15.0, "partly_crystallised": false, "density_g_cm3": 2.439, "optical_permittivity_zz": 2.603, "gap_ev": {"r2scan": 5.133, "hse06": 6.261, "dielectric_dependent_pbe0": 8.347, "dielectric_dependent_pbe0_with_vibrations": 8.15}, "cations": {"Al": {"anions_around": 4.429, "median_bond_angstrom": 1.784}, "Be": {"anions_around": 3.375, "median_bond_angstrom": 1.578}}, "largest_force_left_ev_angstrom": 0.035, "structure_from_learned_potential": {"lattice_angstrom": [[11.3, 0.0, 0.0], [0.0, 11.3, 0.0], [0.0, 0.0, 11.3]], "sites_fractional": [["O", 0.937, 0.7652, 0.1216], ["O", 0.0842, 0.9114, 0.6505], ["Be", 0.1584, 0.9444, 0.2915], ["O", 0.9731, 0.4884, 0.987], ["Be", 0.0768, 0.568, 0.9251], ["O", 0.7533, 0.462, 0.9366], ["Be", 0.2371, 0.4312, 0.358], ["Al", 0.243, 0.582, 0.1453], ["Be", 0.3261, 0.6058, 0.9175], ["O", 0.5332, 0.6815, 0.456], ["Be", 0.1239, 0.8055, 0.9271], ["O", 0.1961, 0.2964, 0.9223], ["Al", 0.6166, 0.9225, 0.3893], ["O", 0.552, 0.351, 0.9133], ["Be", 0.0392, 0.4544, 0.0976], ["Al", 0.2517, 0.1659, 0.8433], ["O", 0.711, 0.0214, 0.3155], ["O", 0.7178, 0.4135, 0.164], ["O", 0.4612, 0.4615, 0.4268], ["Be", 0.2664, 0.3324, 0.5764], ["O", 0.6518, 0.487, 0.7327], ["Be", 0.5266, 0.1446, 0.0911], ["Be", 0.7622, 0.2042, 0.4808], ["O", 0.4327, 0.5777, 0.6346], ["Be", 0.8802, 0.4556, 0.8957], ["Be", 0.6737, 0.6929, 0.9365], ["O", 0.7227, 0.984, 0.8628], ["Al", 0.7169, 0.0519, 0.1651], ["Al", 0.9406, 0.9081, 0.1833], ["O", 0.0682, 0.9284, 0.895], ["Be", 0.614, 0.7486, 0.5427], ["O", 0.2503, 0.2197, 0.6641], ["Al", 0.065, 0.4447, 0.6868], ["O", 0.0318, 0.1436, 0.004], ["O", 0.0343, 0.2949, 0.6466], ["O", 0.075, 0.5604, 0.1809], ["Be", 0.3692, 0.0065, 0.2044], ["Be", 0.4272, 0.3589, 0.8656], ["Be", 0.6214, 0.6255, 0.7306], ["O", 0.862, 0.025, 0.1162], ["Be", 0.7799, 0.8013, 0.6054], ["O", 0.0891, 0.9595, 0.1704], ["Be", 0.994, 0.1378, 0.8613], ["O", 0.7958, 0.7601, 0.924], ["O", 0.1015, 0.1171, 0.7802], ["O", 0.4631, 0.1022, 0.6339], ["O", 0.11, 0.1074, 0.5186], ["O", 0.2877, 0.9597, 0.5337], ["Be", 0.5116, 0.629, 0.0996], ["O", 0.3509, 0.4652, 0.8345], ["Be", 0.3195, 0.7893, 0.1055], ["O", 0.4601, 0.8958, 0.898], ["Be", 0.9188, 0.7361, 0.9827], ["Be", 0.5392, 0.8754, 0.1673], ["O", 0.4858, 0.9948, 0.4228], ["Al", 0.8586, 0.397, 0.4438], ["Be", 0.7936, 0.3196, 0.235], ["Be", 0.4622, 0.2214, 0.2772], ["O", 0.6533, 0.1891, 0.1354], ["O", 0.4437, 0.8265, 0.6695], ["Be", 0.4537, 0.3387, 0.4837], ["Be", 0.3504, 0.984, 0.4188], ["O", 0.4071, 0.8872, 0.1493], ["O", 0.415, 0.3434, 0.6143], ["O", 0.1184, 0.496, 0.8167], ["O", 0.3824, 0.6564, 0.0537], ["Be", 0.5437, 0.2126, 0.867], ["O", 0.9047, 0.9036, 0.3338], ["O", 0.8923, 0.2459, 0.1801], ["Be", 0.8298, 0.0072, 0.3838], ["Be", 0.1152, 0.2628, 0.0256], ["O", 0.8775, 0.1766, 0.8007], ["Al", 0.5859, 0.975, 0.9404], ["O", 0.267, 0.0705, 0.9772], ["O", 0.9196, 0.766, 0.5349], ["O", 0.5869, 0.8163, 0.279], ["Al", 0.3428, 0.7053, 0.6568], ["O", 0.0137, 0.686, 0.3392], ["O", 0.5775, 0.6991, 0.8382], ["Be", 0.5981, 0.1414, 0.6524], ["Be", 0.1488, 0.9587, 0.5341], ["Be", 0.3609, 0.4676, 0.6849], ["Be", 0.9052, 0.2791, 0.699], ["Al", 0.1816, 0.7143, 0.3819], ["O", 0.6882, 0.8606, 0.5086], ["O", 0.0391, 0.7018, 0.925], ["Be", 0.6212, 0.3207, 0.1539], ["O", 0.5117, 0.6007, 0.2337], ["O", 0.647, 0.1455, 0.5289], ["O", 0.2351, 0.8479, 0.0029], ["O", 0.2383, 0.3171, 0.4366], ["Al", 0.7795, 0.4548, 0.654], ["Be", 0.9656, 0.8494, 0.6446], ["O", 0.0908, 0.3355, 0.1366], ["O", 0.1683, 0.5436, 0.3983], ["O", 0.3005, 0.4668, 0.2385], ["Be", 0.7941, 0.8672, 0.833], ["O", 0.2116, 0.543, 0.9942], ["O", 0.0369, 0.564, 0.5882], ["O", 0.4629, 0.2252, 0.4113], ["O", 0.762, 0.303, 0.3692], ["Be", 0.1273, 0.9745, 0.7693], ["Be", 0.5182, 0.1194, 0.4813], ["Be", 0.7105, 0.5013, 0.06], ["O", 0.2422, 0.7207, 0.2301], ["Be", 0.1712, 0.5649, 0.5425], ["O", 0.8496, 0.8626, 0.7111], ["Be", 0.9758, 0.8086, 0.4087], ["Be", 0.5461, 0.6961, 0.3226], ["Be", 0.3892, 0.2198, 0.6788], ["O", 0.6431, 0.1804, 0.771], ["O", 0.4419, 0.1182, 0.1917], ["Be", 0.0469, 0.5357, 0.3243], ["Be", 0.3267, 0.9479, 0.9151], ["Be", 0.0061, 0.6787, 0.2003], ["Be", 0.1175, 0.181, 0.6497], ["O", 0.8145, 0.3128, 0.5837], ["O", 0.8257, 0.53, 0.5221], ["O", 0.4992, 0.3366, 0.2076], ["Be", 0.0093, 0.2947, 0.2475], ["Be", 0.9273, 0.626, 0.5426], ["Be", 0.9967, 0.1335, 0.4407], ["Be", 0.7551, 0.1123, 0.8107], ["O", 0.2407, 0.6932, 0.5351], ["O", 0.2775, 0.0032, 0.3054], ["Be", 0.4611, 0.7792, 0.8188], ["O", 0.8969, 0.429, 0.7571], ["Be", 0.477, 0.5701, 0.5071], ["O", 0.3311, 0.7015, 0.8152], ["Al", 0.4522, 0.4663, 0.2731], ["O", 0.6278, 0.9453, 0.0907], ["O", 0.8686, 0.1072, 0.463], ["Be", 0.2175, 0.4329, 0.8886], ["O", 0.6362, 0.6192, 0.0471], ["Al", 0.1384, 0.9957, 0.0214], ["O", 0.2264, 0.4593, 0.6213], ["Be", 0.6477, 0.4289, 0.8593], ["O", 0.2804, 0.9876, 0.7799], ["Al", 0.3781, 0.9684, 0.6581], ["O", 0.9695, 0.4208, 0.3373], ["O", 0.1177, 0.8682, 0.4053], ["O", 0.692, 0.6934, 0.6376], ["Be", 0.929, 0.1463, 0.1004], ["O", 0.0566, 0.1989, 0.3369], ["O", 0.4022, 0.229, 0.8199], ["O", 0.5307, 0.1158, 0.9625], ["Be", 0.1614, 0.2063, 0.4211]]}, "structure_after_r2scan": {"lattice_angstrom": [[11.509, -0.037, 0.038], [-0.037, 11.174, 0.044], [0.038, 0.044, 11.192]], "sites_fractional": [["O", 0.9369, 0.7645, 0.1215], ["O", 0.0891, 0.9079, 0.6545], ["Be", 0.158, 0.9484, 0.2924], ["O", 0.9708, 0.4854, 0.9883], ["Be", 0.0745, 0.5663, 0.9239], ["O", 0.7523, 0.4618, 0.9363], ["Be", 0.2356, 0.4283, 0.3564], ["Al", 0.2412, 0.5799, 0.1439], ["Be", 0.3243, 0.6057, 0.9159], ["O", 0.5558, 0.6684, 0.4555], ["Be", 0.1235, 0.8031, 0.9297], ["O", 0.1965, 0.2959, 0.9236], ["Al", 0.616, 0.9224, 0.3909], ["O", 0.5478, 0.357, 0.9123], ["Be", 0.0383, 0.4535, 0.0986], ["Al", 0.2509, 0.1648, 0.844], ["O", 0.7122, 0.02, 0.3157], ["O", 0.7177, 0.4154, 0.166], ["O", 0.4562, 0.4605, 0.4246], ["Be", 0.2633, 0.3306, 0.5763], ["O", 0.6538, 0.4902, 0.7312], ["Be", 0.5301, 0.1456, 0.0917], ["Be", 0.7613, 0.2013, 0.4814], ["O", 0.4286, 0.5789, 0.6307], ["Be", 0.8785, 0.4547, 0.8967], ["Be", 0.6739, 0.6977, 0.9372], ["O", 0.7174, 0.9854, 0.8598], ["Al", 0.7173, 0.05, 0.1635], ["Al", 0.9399, 0.9088, 0.1835], ["O", 0.0691, 0.9273, 0.899], ["Be", 0.6396, 0.7372, 0.5337], ["O", 0.2484, 0.2176, 0.6665], ["Al", 0.0625, 0.4447, 0.6852], ["O", 0.0309, 0.1441, 0.0045], ["O", 0.032, 0.2938, 0.6461], ["O", 0.0753, 0.5609, 0.1807], ["Be", 0.3689, 0.0054, 0.1999], ["Be", 0.4239, 0.3612, 0.8671], ["Be", 0.6315, 0.6315, 0.733], ["O", 0.8606, 0.0243, 0.1142], ["Be", 0.7899, 0.8081, 0.606], ["O", 0.0868, 0.96, 0.1727], ["Be", 0.9923, 0.1375, 0.8621], ["O", 0.7967, 0.7614, 0.9236], ["O", 0.0993, 0.1165, 0.7823], ["O", 0.4626, 0.1048, 0.6356], ["O", 0.1065, 0.1051, 0.5212], ["O", 0.2874, 0.9644, 0.5341], ["Be", 0.5085, 0.6282, 0.096], ["O", 0.347, 0.4663, 0.8343], ["Be", 0.3185, 0.7874, 0.1071], ["O", 0.4569, 0.8984, 0.897], ["Be", 0.9186, 0.7365, 0.9812], ["Be", 0.5377, 0.8748, 0.1671], ["O", 0.4857, 0.9914, 0.425], ["Al", 0.8584, 0.3964, 0.4431], ["Be", 0.7938, 0.3189, 0.2337], ["Be", 0.4615, 0.2197, 0.2769], ["O", 0.6546, 0.1894, 0.1364], ["O", 0.4408, 0.8299, 0.6689], ["Be", 0.4489, 0.3372, 0.4831], ["Be", 0.3513, 0.9844, 0.4175], ["O", 0.4081, 0.8846, 0.1475], ["O", 0.4106, 0.3442, 0.6143], ["O", 0.116, 0.4933, 0.8159], ["O", 0.3811, 0.6513, 0.0512], ["Be", 0.5423, 0.2171, 0.8664], ["O", 0.906, 0.9039, 0.3354], ["O", 0.892, 0.2476, 0.1782], ["Be", 0.8265, 0.002, 0.3882], ["Be", 0.1153, 0.2618, 0.0269], ["O", 0.8764, 0.1761, 0.802], ["Al", 0.5824, 0.9759, 0.9382], ["O", 0.2658, 0.0703, 0.9827], ["O", 0.924, 0.7691, 0.5382], ["O", 0.5859, 0.8161, 0.2797], ["Al", 0.3426, 0.7075, 0.6539], ["O", 0.0157, 0.6865, 0.3408], ["O", 0.5807, 0.7064, 0.8362], ["Be", 0.5964, 0.1439, 0.6534], ["Be", 0.1508, 0.9582, 0.536], ["Be", 0.3568, 0.4688, 0.6832], ["Be", 0.904, 0.2787, 0.6986], ["Al", 0.1815, 0.7152, 0.3803], ["O", 0.6993, 0.8592, 0.503], ["O", 0.0368, 0.7008, 0.9229], ["Be", 0.6224, 0.3214, 0.1577], ["O", 0.5088, 0.6009, 0.2316], ["O", 0.6453, 0.1435, 0.5287], ["O", 0.2342, 0.8447, 0.0044], ["O", 0.2355, 0.3128, 0.436], ["Al", 0.7816, 0.4585, 0.6541], ["Be", 0.97, 0.8512, 0.6488], ["O", 0.0909, 0.3347, 0.1387], ["O", 0.1688, 0.542, 0.3963], ["O", 0.2996, 0.4634, 0.2359], ["Be", 0.7933, 0.8715, 0.8327], ["O", 0.2073, 0.5443, 0.9929], ["O", 0.0392, 0.5653, 0.5852], ["O", 0.461, 0.2227, 0.4121], ["O", 0.7634, 0.3014, 0.3691], ["Be", 0.1272, 0.9743, 0.7724], ["Be", 0.5173, 0.1176, 0.4833], ["Be", 0.7088, 0.5029, 0.0601], ["O", 0.2426, 0.72, 0.2285], ["Be", 0.1722, 0.5646, 0.541], ["O", 0.8546, 0.8729, 0.7122], ["Be", 0.9794, 0.8113, 0.4102], ["Be", 0.5539, 0.6912, 0.3209], ["Be", 0.3868, 0.2206, 0.6804], ["O", 0.6431, 0.187, 0.7706], ["O", 0.4449, 0.116, 0.1914], ["Be", 0.0485, 0.534, 0.3253], ["Be", 0.3249, 0.9465, 0.9182], ["Be", 0.0067, 0.6789, 0.2004], ["Be", 0.1156, 0.1802, 0.6514], ["O", 0.8142, 0.3134, 0.5851], ["O", 0.8301, 0.5323, 0.5196], ["O", 0.4998, 0.3362, 0.2062], ["Be", 0.0074, 0.2932, 0.2484], ["Be", 0.9314, 0.6277, 0.5407], ["Be", 0.9932, 0.1292, 0.4441], ["Be", 0.7527, 0.1156, 0.8102], ["O", 0.2416, 0.6945, 0.5322], ["O", 0.2788, 0.0024, 0.3027], ["Be", 0.4603, 0.7816, 0.8158], ["O", 0.8969, 0.4323, 0.7568], ["Be", 0.4816, 0.5666, 0.507], ["O", 0.3317, 0.7026, 0.8138], ["Al", 0.448, 0.4655, 0.2701], ["O", 0.6259, 0.9452, 0.0892], ["O", 0.8665, 0.1037, 0.4676], ["Be", 0.215, 0.4329, 0.8878], ["O", 0.6333, 0.62, 0.0457], ["Al", 0.1378, 0.9956, 0.0242], ["O", 0.2244, 0.4582, 0.6203], ["Be", 0.6469, 0.4312, 0.8591], ["O", 0.2787, 0.9913, 0.7827], ["Al", 0.3756, 0.9712, 0.6598], ["O", 0.9702, 0.4193, 0.3381], ["O", 0.1183, 0.8705, 0.4065], ["O", 0.7082, 0.6951, 0.641], ["Be", 0.9278, 0.1468, 0.0988], ["O", 0.0527, 0.1942, 0.3371], ["O", 0.4007, 0.2299, 0.8216], ["O", 0.5317, 0.1186, 0.9622], ["Be", 0.1558, 0.2035, 0.4214]]}, "run_times": ["r²SCAN and HSE06 on the channel's crystal in our DFT code (8 atoms): 8 s on 16 vCPUs (Intel Xeon).", "melt, quench and vibrations of the glass with PET-MAD, 6 runs (147 atoms): 2,526 to 6,368 s each on 4 vCPUs (AMD EPYC).", "r²SCAN relaxation of the glass in our DFT code, 6 runs (147 atoms): 114 to 233 s each on 16 vCPUs (AMD EPYC).", "levels of the glass in our DFT code, once with HSE06 and twice with dielectric-dependent PBE0, 6 runs (147 atoms): 139 to 283 s each on 16 vCPUs (AMD EPYC, Intel Xeon).", "melt and quench of the insulator on the channel with PET-MAD, 10 runs (306 atoms): 818 to 2,389 s each on 16 vCPUs (AMD EPYC, Intel Xeon).", "r²SCAN relaxation of the stack in our DFT code, 10 runs (402 atoms): 170 to 422 s each on 16 vCPUs (AMD EPYC, Intel Xeon)."]}